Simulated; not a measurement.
{"formula": "RbUO2(NO3)3", "space_group": "R-3c", "property": "dielectric response", "method": {"name": "r²SCAN perturbation theory, at 0 K", "program": "dft", "known_error": "In our tests against measurements, in r²SCAN, electronic permittivities under 5, in transition metals' compounds, were typically 10% off (4 crystals), and static ones under 20 were 4% off (85, mostly measured at room temperature), but no tested crystal had Pa or a heavier actinide."}, "notes": ["The indices and the reflectance, at normal incidence, hold well below the gap and above the vibrations, and the polarisability is by Clausius and Mossotti's relation. A single permittivity is a mean over directions, and the single index and the reflectance follow from the mean electronic permittivity. The principal indices are listed lowest first, and the birefringence is their spread.", "Tensors have x along a and y in the plane of a and b, and a Born tensor is that of the atom at its site's listed position, with a row for each direction of the field. An element's sites are numbered in the structure's order.", "The listed frequencies are harmonic, at Γ and transverse, with each degenerate set given once. Stability away from Γ wasn't calculated.", "The values leave out spin–orbit coupling.", "The remaining notes are on the crystal's structure and ground state.", "Where empty 5f levels set the gap, that in r²SCAN can be far narrower than a hybrid functional's, and we haven't tested it against measurement.", "With spin–orbit coupling a gap in r²SCAN is usually too narrow, so it needn't be nearer the real one than the gap without."], "values": {"static_permittivity": 4.64, "electronic_permittivity": 2.49, "ionic_permittivity": 2.16, "refractive_index": 1.58, "principal_refractive_indices": [1.447, 1.638, 1.638], "birefringence": 0.19, "reflectance_below_the_gap": 0.05, "electronic_polarisability_Å3_per_formula_unit": 19.1, "static_permittivity_tensor": [[5.14, 0, 0], [0, 5.14, 0], [0, 0, 3.66]], "electronic_permittivity_tensor": [[2.68, 0, 0], [0, 2.68, 0], [0, 0, 2.09]], "born_charges_e": [{"site": "Rb", "mean": 1.37, "tensor": [[1.29, 0.18, 0], [-0.18, 1.29, 0], [0, 0, 1.52]]}, {"site": "U", "mean": 4.03, "tensor": [[3.69, 0, 0], [0, 3.69, 0], [0, 0, 4.71]]}, {"site": "N", "mean": 1.93, "tensor": [[3.33, 0, 0], [0, 2.22, 0.17], [0, 0.05, 0.24]]}, {"site": "O1", "mean": -1.11, "tensor": [[-0.54, -0.04, 0], [0.04, -0.54, 0], [0, 0, -2.24]]}, {"site": "O2", "mean": -1.0, "tensor": [[-2.11, 0, 0], [0, -0.55, -0.04], [0, -0.01, -0.34]]}, {"site": "O3", "mean": -1.0, "tensor": [[-1.05, 0.03, -0.09], [-0.07, -1.7, 0.1], [-0.04, 0.03, -0.24]]}], "infrared_active_frequencies_cm-1": [48, 58, 61, 79, 83, 99, 103, 116, 125, 179, 208, 219, 223, 239, 262, 716, 719, 740, 805, 807, 956, 1051, 1269, 1283, 1538], "permittivity_that_each_adds": [0.39, 0.0, 0.32, 0.13, 0.46, 0.0, 0.1, 0.04, 0.0, 0.0, 0.03, 0.14, 0.0, 0.08, 0.21, 0.0, 0.0, 0.02, 0.0, 0.0, 0.05, 0.01, 0.0, 0.09, 0.09], "other_optical_frequencies_cm-1": [33, 48, 59, 75, 79, 88, 104, 105, 116, 141, 163, 164, 206, 221, 223, 224, 227, 250, 263, 716, 719, 740, 749, 753, 805, 806, 879, 887, 961, 1052, 1053, 1055, 1287, 1299, 1536, 1546, 1574], "highest_polar_longitudinal_frequency_cm-1": 1581}, "structure": {"cell": {"a": 9.425, "c": 18.851}, "sites": [["Rb", "6b", 0, 0, 0], ["U", "6a", 0, 0, 0.25], ["N", "18e", 0.3096, 0, 0.25], ["O", "12c", 0, 0, 0.1563], ["O", "18e", 0.4381, 0, 0.25], ["O", "36f", 0.0302, 0.4951, 0.911]], "relaxed_in": "r²SCAN", "starting_structure": "a measured one from the Crystallography Open Database"}, "ground_state": {"method": "r²SCAN", "program": "dft", "energy_above_hull_meV_per_atom": 0, "magnetic_order": "none"}, "notes_on_the_results": {"notes": ["Of the 2.16 that the ions add to the mean permittivity, 0.46 comes from the vibration at 83 cm⁻¹ (kinetic energy 60% Rb and 31% O), 0.39 from that at 48 cm⁻¹ (64% Rb and 22% O) and 0.32 from that at 61 cm⁻¹ (94% Rb). The polar vibrations' mean frequency, weighted by what each adds and taken over inverse squares, is 77 cm⁻¹.", "The lowest optical vibration's kinetic energy is 54% U and 38% O, and the highest one's 67% N and 33% O.", "The structure's symmetry forbids piezoelectricity."]}, "run_times": {"this_property": ["r²SCAN DFPT Γ-point phonons, permittivity and Born charges with their ground state (32 atoms, 3×3×3 k-mesh): 9.7 min on 16 vCPUs (AMD EPYC)."]}}